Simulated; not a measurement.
{"title": "HF replacing H on (*Si)₃CH, with H₂O as the proton's relay, on 4H-SiC(000-1), with one H on each top C atom", "sort": "exchange of an end group", "process": "chemical etching, by neutral molecules or atoms in a vacuum, with no ions, light or solvent", "equation": "(*Si)₃CH + HF(g) + H₂O(g) → (*Si)₃CF + H₂(g) + H₂O(g)", "notation": "A star marks an atom that is bound to the rest of the solid, a dot a dangling bond, and (g) one molecule or atom in the gas.", "surface": "4H-SiC(000-1), with one H on each top C atom.", "molecules": ["HF, hydrogen fluoride", "H₂O, water"], "series": [{"series": "A molecule breaks one of a surface atom's bonds (the proton's relay: H₂O; the surface: 4H-SiC(000-1), with one H on each top C atom; the site: 1; the bond: to H; the atom's end groups: H; the atom's bonds to the solid: 3)", "what_changes": "the etchant", "here": "HF"}, {"series": "A molecule breaks one of a surface atom's bonds (the etchant: HF; the surface: 4H-SiC(000-1), with one H on each top C atom; the site: 1; the bond: to H; the atom's end groups: H; the atom's bonds to the solid: 3)", "what_changes": "the proton's relay", "here": "H₂O"}, {"series": "A molecule breaks one of a surface atom's bonds (the etchant: HF; the proton's relay: H₂O; the atom's end groups: H; the atom's bonds to the solid: 3; the kind of bond: an end group's)", "what_changes": "the surface and its site", "here": "4H-SiC(000-1), with one H on each top C atom; site 1; (*Si)₃CH; bond to H"}], "method": {"slab": "The slab was cut from the bulk crystal, with 4 bilayers and an H-capped back. The lowest bilayer and its H are held. For this record DFT relaxed all but the 36 held atoms of the slab's 120 (Si₄₈C₄₈H₂₄), in a periodic cell of 10.65 by 10.65 Å at 120° (0.98 nm²) that is 27.5 Å high. The cell's sides and the held atoms' places were set beforehand, with our DFT code, another plane-wave PAW code.", "dft": "Plane-wave PAW DFT in VASP 6.6.1, with a cutoff of 500 eV, the Γ point alone, Gaussian smearing of 0.01 eV and a dipole correction. Each gas is one molecule in a box, at the same cutoff. The PAW datasets are VASP's C_GW_new, F_GW_new, H_GW, O_GW_new and Si, whose projectors are applied in real space on slabs. Structures were converged on r²SCAN+rVV10's own forces, to 0.03 eV/Å unless a doubt says otherwise, by our optimiser, in which a learned potential only chooses the next point. Each energy is then a single point from a fresh start, with its total moment held at a whole number. Where a closed shell on a slab had orbitals that polarise easily, or a narrow gap, a start with opposed moments was tried too, and a triplet if that won, if the gap was narrow or, in r²SCAN+rVV10, if one atom had filled and empty levels close together. A molecule with a small gap was tried at other total moments. Other methods began from r²SCAN+rVV10's moments, and on a slab kept an open shell's total. The lowest state is given, and that search can miss a lower one. The values in HSE06-D3(BJ), rev-vdW-DF2 and RPBE are such single points on r²SCAN+rVV10's structures, and not those methods' own minima or saddles. RPBE has no dispersion term, so can put a state that dispersion binds, as it does a large adsorbed molecule, far too high. Short launches in RPBE start each run, seed its spins, and print the charges of r²SCAN+rVV10's orbitals, which they then hold still. Their energies and forces, of which VASP can warn, aren't used. HSE06's exact exchange is on VASP's coarser grid (PRECFOCK = Fast), which by an estimate puts about 1% of such cases off by 0.02 to 0.05 eV, or over 10% of a small value.", "search": "Paths were searched with the potential PET-MAD (PET-MAD-S 1.6, learned from r²SCAN without spin), with D3(BJ) added. From 1 choice of reacting atoms it relaxed 336 poses with the bonds half made, tried to climb from 49 of them to saddles, and drove the bonds from 30 other starts, and found 9 paths, repeats included. 2 of the lowest paths were then tried in DFT. A path, or another reaction altogether, may exist. Beside those counts, a second search from 40 new starts, with another learned potential, offered DFT no further path. The lowest product was also sought by a second search, from new starts.", "zero_point_terms": "They are harmonic, from the vibrations of 10 atoms at and around the reacting bonds, with all the others held. DFT's are from central differences of 0.03 Å, which soften the turning of an X–H, so that a free H₂'s or HF's reads up to about 200i cm⁻¹. "}, "known_errors": ["Where 17 saddles from the same search were set against experiments, mostly for small molecules on silicon and metals, r²SCAN+rVV10's energy from the gas was off by 0.38 eV on average (70% of their mean size), and too low in 16. Against seven measured activation energies of eliminations from silanes, halodisilanes and germanes in the gas, r²SCAN+rVV10 with zero-point terms was off by 0.18 eV on average (8%), and missed our mark on the changes between like reactions (0.28 eV off, or about 100% of their mean size). On those molecules ωB97M-V (7%) and CCSD(T) (5%) met our marks. The highest step of one atom's removal didn't predict the measured activation energies of eight whole etches of Si and SiO₂, and missed our mark. Three of those, all by halogens or their atoms, had a stage for which no path to a stable product was found, and the other five were off by 0.8 eV on average (about 80%). These checks, and any counts of repeated searches, are from calculations in our DFT code, another code. The quickest 26 of 28 steps that were searched afresh in both codes had the same sort of outcome, though in one a search found only a part of the path. Their r²SCAN+rVV10 barriers and other energies differed by a mean 0.018 eV (under 2%), and by at most 0.05 eV but for two reaction energies (0.13 and 0.28 eV), whose searches probably found different products. The other 2 weren't compared.", "In a random 44 steps with a whole barrier, a harder search from another seed moved that by a mean 0.04 eV (3%), and lowered no highest saddle by over 0.05 eV, but in two it found only a barrier 0.3 or 0.5 eV (5 or 48%) higher. Of eight with a partial or stray path, it lowered one by 1.05 eV (75% of those barriers' mean). Of 11 with no barrier, it gave a saddle in one. ", "Energies are electronic ones, extrapolated to no smearing, with no zero-point, thermal or entropy terms and no spin–orbit coupling. They hold for this slab and coverage, and the slab's size wasn't varied for this case."], "reacting_bonds": {"mechanism_searched": "The reacting C atom gains F, and the H atom from which it parts gains H. The proton goes by way of H₂O, which takes it and gives up one of its own.", "where_the_product's_search_began": "by a relay", "bonds_to_form": ["C85–F121", "O123–H122", "H109–H124"], "bonds_to_break": ["F121–H122", "O123–H124", "C85–H109"]}, "outcome": "No path for this step was found, so the barrier is unknown. The search ended thus: “It reacted in another way first.” The product is the lowest that a separate search with the potential found, relaxed by DFT.", "values": [{"quantity": "barrier", "definition": "No path was found.", "eV": null}, {"quantity": "adsorption energy", "definition": "The energy of the adsorbed complex less that of the reactants apart. It's negative where the gas binds, before it reacts. Only places near the reacting sites were searched.", "eV": {"r²SCAN+rVV10": -0.74, "HSE06-D3(BJ)": -0.7, "rev-vdW-DF2": -0.67, "RPBE": -0.26}, "agreement": "The slab's 3 methods with dispersion agree on the sign, and span 0.07 eV, or 9% of r²SCAN+rVV10's value. RPBE, without dispersion, has the same sign as r²SCAN+rVV10.", "zero_point_term_to_add_eV": {"r²SCAN+rVV10": 0.15}}, {"quantity": "reaction energy", "definition": "The energy of the products apart less that of the reactants apart. It's negative where the step releases energy.", "eV": {"r²SCAN+rVV10": 1.38, "HSE06-D3(BJ)": 1.56, "rev-vdW-DF2": 1.25, "RPBE": 1.44}, "agreement": "The slab's 3 methods with dispersion agree on the sign, and span 0.31 eV, or 22% of r²SCAN+rVV10's value. RPBE, without dispersion, has the same sign as r²SCAN+rVV10.", "zero_point_term_to_add_eV": {"r²SCAN+rVV10": -0.2}}], "states": {"about": "All of these are r²SCAN+rVV10's, unless a key names another method. An atom's number is its place in the cell, and a bonded neighbour is any atom within about 1.3 times the sum of the covalent radii, which at a saddle can be a mere contact. Energies count from the surface before the step, with any arriving gas far away. Stiff vibrations are the harmonic ones above 1300 cm⁻¹, of the atoms around the reacting bonds alone. A slab's gap and edges are those of the whole thin slab at its k-points, surface states and underside included, so they aren't the material's own. Where a molecule has no bound empty level, its LUMO is a state of its box. The dipole is the whole cell's, and is positive where its positive end is on top. Bader's charges are from VASP's smooth valence density, in basins that critic2 found, and in tests lay up to 0.23 e from those of our DFT code (about 6% of Si's, and 10% of H's). ", "in_order": [{"state": "the surface before the step", "is": "a minimum", "lengths_Å": {"C85–H109": 1.1}, "stiff_vibrations_per_cm": [2985], "bonded_neighbours_Å": {"C85": "H109 1.10, Si82 1.87, Si73 1.87, Si83 1.87", "H109": "C85 1.10"}, "bader_charges_e": {"C85": -2.11, "H109": 0.02}, "gap_eV": {"r²SCAN+rVV10": 2.93, "HSE06-D3(BJ)": 3.52}, "band_edges_from_the_vacuum_eV": {"r²SCAN+rVV10": {"highest_filled": -4.09, "lowest_empty": -1.16}, "HSE06-D3(BJ)": {"highest_filled": -4.45, "lowest_empty": -0.93}}, "dipole_e_Å": 1.14}, {"state": "the first arriving gas", "is": "a molecule of HF", "lengths_Å": {"F121–H122": 0.92}, "stiff_vibrations_per_cm": [4055], "bonded_neighbours_Å": {"F121": "H122 0.92", "H122": "F121 0.92"}, "bader_charges_e": {"F121": -0.77, "H122": 0.77}, "homo_lumo_gap_eV": {"r²SCAN+rVV10": 9.72, "HSE06-D3(BJ)": 10.73}}, {"state": "the second arriving gas", "is": "a molecule of H₂O", "lengths_Å": {"O123–H124": 0.96}, "stiff_vibrations_per_cm": [1629, 3778, 3882], "bonded_neighbours_Å": {"O123": "H124 0.96, H125 0.96", "H124": "O123 0.96"}, "bader_charges_e": {"O123": -1.25, "H124": 0.62}, "homo_lumo_gap_eV": {"r²SCAN+rVV10": 7.19, "HSE06-D3(BJ)": 7.95}}, {"state": "the adsorbed complex", "is": "a minimum off the path, the lowest that was found with the gas whole, which may lie at another site", "energy_eV": -0.74, "lengths_Å": {"O123–H122": 1.63, "F121–H122": 0.95, "O123–H124": 0.97, "H124–H112": 2.02, "H124–H120": 2.16}, "stiff_vibrations_per_cm": [1615, 3011, 3366, 3690, 3821], "bonded_neighbours_Å": {"H112": "C88 1.11", "H120": "C96 1.10", "F121": "H122 0.95", "H122": "F121 0.95", "O123": "H125 0.96, H124 0.97", "H124": "O123 0.97"}, "bader_charges_e": {"H112": -0.03, "H120": 0.02, "F121": -0.81, "H122": 0.76, "O123": -1.26, "H124": 0.66, "sum over the atoms from the gas": -0.03}, "gap_eV": {"r²SCAN+rVV10": 2.93, "HSE06-D3(BJ)": 3.52}, "dipole_e_Å": 1.0}, {"state": "the surface after the step", "is": "a minimum", "lengths_Å": {"C85–F121": 1.46}, "bonded_neighbours_Å": {"C85": "F121 1.46, Si82 1.89, Si73 1.89, Si83 1.89", "F121": "C85 1.46"}, "bader_charges_e": {"C85": -1.52, "F121": -0.64}, "gap_eV": {"r²SCAN+rVV10": 2.86, "HSE06-D3(BJ)": 3.46}, "band_edges_from_the_vacuum_eV": {"r²SCAN+rVV10": {"highest_filled": -4.5, "lowest_empty": -1.63}, "HSE06-D3(BJ)": {"highest_filled": -4.9, "lowest_empty": -1.44}}, "dipole_e_Å": 0.91}, {"state": "the first leaving gas", "is": "a molecule of H₂", "lengths_Å": {"H109–H124": 0.74}, "stiff_vibrations_per_cm": [4384], "bonded_neighbours_Å": {"H109": "H124 0.74", "H124": "H109 0.74"}, "bader_charges_e": {"H109": 0.0, "H124": 0.0}, "homo_lumo_gap_eV": {"r²SCAN+rVV10": 10.86, "HSE06-D3(BJ)": 11.46}}, {"state": "the second leaving gas", "is": "a molecule of H₂O", "lengths_Å": {"O123–H122": 0.96}, "stiff_vibrations_per_cm": [1635, 3784, 3887], "bonded_neighbours_Å": {"H122": "O123 0.96", "O123": "H122 0.96, H125 0.96"}, "bader_charges_e": {"H122": 0.62, "O123": -1.25}, "homo_lumo_gap_eV": {"r²SCAN+rVV10": 7.19, "HSE06-D3(BJ)": 7.96}}]}, "structures": {"about": "Positions in Å of the reacting groups and the atoms that hold them, with the vacuum along +z. The minima and saddles are r²SCAN+rVV10's. The slab is periodic in its plane, so two bonded atoms may be printed a cell apart.", "the surface before the step": "Si73 -0.89 4.61 15.04; Si82 -3.55 3.07 15.04; Si83 -3.55 6.15 15.04; C85 -2.66 4.61 15.64; H109 -2.66 4.61 16.74", "the surface after the step": "Si73 -0.87 4.61 15.03; Si82 -3.56 3.06 15.03; Si83 -3.56 6.17 15.03; C85 -2.66 4.61 15.60; F121 -2.66 4.61 17.07"}, "notes_on_the_results": {"doubts": ["It ends on a hexagonally stacked bilayer, which is one of this polytype's two sorts of terrace."]}, "run_times": ["search for the step's paths with the learned potential PET-MAD and D3(BJ), 2 runs (125 atoms): 4,994 to 12,094 s each on 16 vCPUs (AMD EPYC).", "starts for a second search with the learned potential PET-MAD and D3(BJ), 2 runs (125 atoms): 337 to 521 s each on 8 vCPUs (AMD EPYC, Intel Xeon).", "searches for saddles and their ends with a learned potential, and not DFT, 2 runs (125 atoms): 208 to 295 s each on one shared H100.", "r²SCAN+rVV10 relaxation in VASP, with the learned potential PET-MAD choosing the steps, 10 runs (120 to 125 atoms): 208 to 3,189 s each on 32 vCPUs (AMD EPYC, Intel Xeon).", "r²SCAN+rVV10 single point in VASP, after a rough start in RPBE, 10 runs (120 to 125 atoms): 170 to 253 s each on 32 vCPUs (AMD EPYC, Intel Xeon).", "r²SCAN+rVV10 relaxation of a molecule in VASP, with the learned potential PET-MAD choosing the steps, 4 runs (2 to 3 atoms): 78 to 112 s each on 8 vCPUs (AMD EPYC).", "r²SCAN+rVV10 single point of a molecule in VASP, after a rough start in RPBE, 4 runs (2 to 3 atoms): 78 to 109 s each on 8 vCPUs (AMD EPYC, Intel Xeon).", "r²SCAN+rVV10 search for saddles and their ends in VASP, with the learned potential PET-MAD choosing the steps, 2 runs (125 atoms): 15,636 to 23,115 s each on 32 vCPUs (AMD EPYC).", "search for the lowest product with the learned potential PET-MAD and D3(BJ), 2 runs (122 to 125 atoms): 125 to 163 s each on 16 vCPUs (AMD EPYC).", "first guesses at the step's saddles with the learned potential PET-MAD and D3(BJ) (122 atoms): 303 s on 16 vCPUs (AMD EPYC).", "relaxations with a learned potential, and not DFT (120 atoms): 15 s on one shared H100.", "checks of the proposed structures with the learned potential PET-MAD and D3(BJ) (122 atoms): 24 s on 8 vCPUs (AMD EPYC).", "rev-vdW-DF2 single point of a molecule in VASP, after a rough start in RPBE, 4 runs (2 to 3 atoms): 28 to 38 s each on 8 vCPUs (AMD EPYC, Intel Xeon).", "RPBE single point of a molecule in VASP, after a rough start in RPBE, 4 runs (2 to 3 atoms): 15 to 20 s each on 8 vCPUs (AMD EPYC, Intel Xeon).", "HSE06-D3(BJ) single point of a molecule in VASP, after a rough start in RPBE, 4 runs (2 to 3 atoms): 20 to 30 s each on 8 vCPUs (AMD EPYC, Intel Xeon).", "rev-vdW-DF2 single point in VASP, after a rough start in RPBE, 4 runs (120 to 125 atoms): 189 to 315 s each on 16 vCPUs (AMD EPYC, Intel Xeon).", "RPBE single point in VASP, after a rough start in RPBE, 4 runs (120 to 125 atoms): 86 to 153 s each on 16 vCPUs (AMD EPYC, Intel Xeon).", "HSE06-D3(BJ) single point in VASP, after a rough start in RPBE, 4 runs (120 to 125 atoms): 236 to 359 s each on 32 vCPUs (AMD EPYC).", "r²SCAN+rVV10 force constants by finite differences in VASP, 4 runs (120 to 125 atoms): 1,189 to 5,136 s each on 32 vCPUs (AMD EPYC).", "r²SCAN+rVV10 force constants by finite differences in VASP, 4 runs (2 to 3 atoms): 234 to 425 s each on 8 vCPUs (AMD EPYC, Intel Xeon)."]}